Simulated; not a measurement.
{"formula": "K2LiIrF6", "space_group": "Fm-3m", "property": "elastic stiffness", "method": {"name": "r²SCAN, from the stresses under strains of about 1% with the atoms relaxed, at 0 K", "program": "dft", "known_error": "In our tests of r²SCAN on semiconductors and insulators without moments, the bulk modulus was typically 6% from the measured one (167 crystals), and the shear modulus 4%, mostly too high (57)."}, "notes": ["The constants are the independent ones, in Voigt's notation.", "The first three moduli are a polycrystal's, as Hill's means of Reuss's and Voigt's bounds, and they give the sound speeds and the Debye temperature. The hydrostatic bulk modulus is a single crystal's, in the limit of zero pressure. The minimum conductivity is Cahill's estimate of what vibrations alone would carry in the same solid fully disordered, at high temperature, and isn't the crystal's.", "An elastically stable crystal can still have unstable vibrations.", "The values leave out spin–orbit coupling.", "The remaining notes are on the crystal's structure and ground state.", "In our tests on compounds of Rh, Ir, Pd, Pt or Au with oxygen or a halogen, the gap in r²SCAN was typically 30 to 50% narrower than HSE06's, which may itself be too wide.", "With spin–orbit coupling a gap in r²SCAN is usually too narrow, so it needn't be nearer the real one than the gap without."], "structure": {"cell": {"a": 8.062}, "sites": [["K", "8c", 0.25, 0.25, 0.25], ["Li", "4a", 0, 0, 0], ["Ir", "4b", 0.5, 0.5, 0.5], ["F", "24e", 0.2503, 0, 0]], "relaxed_in": "r²SCAN", "starting_structure": "a calculated one from the Materials Project"}, "values": {"bulk_modulus_GPa": 56.5, "shear_modulus_GPa": 24.7, "young_modulus_GPa": 64.7, "poisson_ratio": 0.31, "elastically_stable": true, "elastic_constants_GPa": {"C11": 89.1, "C12": 40.2, "C44": 24.9}, "density_g_per_cm3": 4.96, "hydrostatic_bulk_modulus_GPa": 56.5, "bulk_modulus_bounds_GPa": [56.5, 56.5], "shear_modulus_bounds_GPa": [24.7, 24.7], "universal_anisotropy_index": 0.01, "bulk_over_shear_modulus": 2.29, "young_moduli_along_x_y_z_GPa": [64.1, 64.1, 64.1], "linear_compressibilities_along_x_y_z_per_TPa": [5.9, 5.9, 5.9], "longitudinal_sound_speed_km_per_s": 4.24, "transverse_sound_speed_km_per_s": 2.23, "mean_sound_speed_km_per_s": 2.5, "debye_temperature_K": 315, "minimum_lattice_thermal_conductivity_W_per_m_K": 0.87}, "ground_state": {"method": "r²SCAN", "program": "dft", "energy_above_hull_meV_per_atom": 0, "magnetic_order": "none"}, "run_times": {"this_property": ["r²SCAN relaxation in a fixed cell for the elastic constants, 3 runs (10 atoms, 5×5×5 k-mesh): from 7 s (1 step) to 23 s (3 steps) on 4 vCPUs (Intel Xeon), summing to 47 s."]}}